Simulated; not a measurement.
{"fragment": "Zr(CH3O)(MeCp)", "formula": "ZrC7H10O", "abbreviations": {"MeCp": "methylcyclopentadienyl, C6H7"}, "face": "D0₂₃-ZrAl₃(110)", "about": "Part of a network of reactions for the thermal atomic layer deposition of ZrAl3 on itself. The slab was cut from the crystal at rev-vdW-DF2's lattice (a = 4.007, c = 17.296 Å), and is 8.6 Å thick, with its lowest 57% of atoms held and Al outermost. In rev-vdW-DF2 it had the lowest surface energy of 26 endings of 5 low-index faces that aren't polar, each in its smallest cell, at chemical potentials midway between those of the film's equilibria with its two neighbouring solids. In rev-vdW-DF2's tests of this slab with Cl, CO and an adatom, a finer k-mesh than the energies' moved an energy of adsorption by up to 0.03 eV (1.9%), a wider cell (where the site was the same) by 0.01 eV (0.7%), and more held layers by 0.05 eV (3.6%), where the percentages are of those energies' mean size. The film is taken to be this form of the crystal, though it may grow in another, or be amorphous.", "method": "Plane-wave PAW DFT. rev-vdW-DF2 made the structures and vibrations, from starts that learned potentials proposed, and r²SCAN+rVV10, optB88-vdW and RPBE are single points on those structures. optB88-vdW is close kin to rev-vdW-DF2, so their agreement shows little, and RPBE has no dispersion, so it binds large fragments too weakly. A star marks what is adsorbed. Each fragment is alone in its cell on a clean face, where a film that grows is crowded and rough. Energies are electronic, with no zero-point energy unless they say so. The slab is Al66Zr18, with its lowest 48 atoms held, in a cell of 1.47 nm² by 27.5 Å, with a dipole correction. Its k-mesh is 2×2 shifted for structures and 3×3 shifted for energies, which are extrapolated from a Gaussian smearing of 0.2 eV. Each energy had a search for lower electronic states. rev-vdW-DF2's also tested for a magnet, and the other methods have spin only where it found one. Free molecules and solids were relaxed in rev-vdW-DF2 too, in cells and meshes of their own, and each method has one cutoff for them and the slab. Atoms count as bonded within 1.22 times the sum of their covalent radii plus 0.1 Å, and hollows of different stacking aren't told apart. Wavenumbers are with the slab held still, so by the reduced mass the stretch of a bond to one of its atoms is too low, by up to about half where that atom is much the lighter.", "search": "The learned potential PET-MAD relaxed 112 starts, which were made by docking it at random sites. It then tried 96 changes to the lowest. Another learned potential relaxed 144 more starts. DFT relaxed 5 of the proposed structures.", "known_errors": ["Against 9 binding energies of H, O and small molecules on Ru, Rh and Ir, derived from measurements, the mean absolute error was 0.33 eV (29% of the mean size) in rev-vdW-DF2, 0.49 (43%) in r²SCAN+rVV10, 0.33 (29%) in optB88-vdW and 0.29 (25%) in RPBE. In rev-vdW-DF2, all of them were too strong. RPBE's error is mostly that of NH₃ and two alkanes, which it binds too weakly or not at all. In rev-vdW-DF2, 7 differences between them of over 0.2 eV (0.61 on average) were 25% off, and 100% had the right sign. So rev-vdW-DF2 missed our pass mark (0.2 eV and 25%, with differences under 50% off and 85% right in sign). Trends between faces are barely tested. No measured case had a halogen, a precursor or a large ligand, or was on Mo or a compound.", "In all 26 whole reactions that were checked against tabulated enthalpies (of metal halides, carbonyls and RuO₄), all four methods put the way from the gaseous precursor to the film too far uphill, by a mean 1.6 to 1.9 eV a molecule (47% to 57% of the mean size). Their spread doesn't show this error, and how it's shared among the steps is unknown.", "A random 75 early fragments were searched again, about three times as hard and from another seed. In rev-vdW-DF2 that found a state over 0.1 eV lower (3% of a mean formation energy) in 6 of them, by at most 0.8 eV. The larger ones among them had had about 50 to 65 starts on PET-MAD, where later ones have 112."], "first_starts_that_became_something_else_on_PET-MAD": {"ZrH(cyclo[C(CH3)CHCCHCH])(CH3O)*": 3, "Zr(cyclo[C(CH3)CHCH(OCH3)CHCH])*": 1, "ZrH(cyclo[C(CH3)CCHCHCH])(CH3O)*": 1, "Zr(cyclo[C(CH3)CHCHCHCHO(CH3)])*": 1}, "formation_energy_eV": {"reaction": "Zr(solid) + 7 CH4(g) + H2O(g) → Zr(CH3O)(MeCp)* + 10 H2(g)", "rev-vdW-DF2": 3.32, "r²SCAN+rVV10": 3.91, "optB88-vdW": 3.14, "RPBE": 5.41, "range": "2.27 eV, 58% of their mean size (0.77 eV without RPBE)", "signs": "agree"}, "in_rev-vdW-DF2": {"bonded": "Zr to 5 Al; O to 1 Al", "bonds_to_the_slab_Å": {"Zr1–Al(s)": [2.87, 2.93, 2.99, 2.99, 3.06], "O19–Al(s)": [1.88]}, "own_bonds_Å": {"Zr1–C6": 2.57, "C2–C6": 1.5, "Zr1–C7": 2.51, "C6–C7": 1.42, "Zr1–C9": 2.48, "C7–C9": 1.42, "Zr1–C11": 2.5, "C9–C11": 1.42, "Zr1–C13": 2.52, "C6–C13": 1.43, "C11–C13": 1.43, "Zr1–O19": 2.15, "C15–O19": 1.43}, "bader_charge_e": 0.06, "bader_charges_e": {"Zr1": 1.44, "C2": 0.03, "C6": -0.11, "C7": -0.15, "C9": -0.15, "C11": -0.15, "C13": -0.2, "C15": 0.48, "O19": -1.35}, "work_function_eV": {"clean": 4.21, "with_it": 3.67}, "largest_move_of_a_slab_atom_Å": 0.34, "poses_and_their_eV_above_it_on_the_structures_mesh": [["Zr to 5 Al; O to 1 Al", 0.0], ["Zr to 5 Al; O to 1 Al", 0.02]], "structure_Å": "Zr1 0.00 0.00 1.43; C2 1.97 2.66 3.03; H3 2.62 2.71 2.13; H4 1.21 3.44 2.94; H5 2.60 2.89 3.91; C6 1.36 1.30 3.18; C7 0.08 1.01 3.73; H8 -0.66 1.76 4.00; C9 -0.04 -0.40 3.89; H10 -0.91 -0.93 4.27; C11 1.15 -1.00 3.41; H12 1.38 -2.06 3.43; C13 2.01 0.05 2.96; H14 3.05 -0.07 2.65; C15 -3.07 0.55 2.61; H16 -4.04 0.05 2.44; H17 -3.22 1.65 2.54; H18 -2.71 0.29 3.61; O19 -2.14 0.13 1.61; Al(s) 0.00 -0.06 -1.44; Al(s) 0.55 -2.57 0.13; Al(s) 2.55 -0.57 -0.02; Al(s) -0.48 2.47 -0.17; Al(s) -2.55 0.41 -0.20"}, "run_times": ["a search for a fragment's poses with the learned potential PET-MAD (103 atoms): 1,153 s on 16 vCPUs (Intel Xeon).", "relaxations with a learned potential, and not DFT (103 atoms): 43 s on one shared H100.", "rev-vdW-DF2 relaxation of a slab, 6 runs (84 to 103 atoms): 34 to 869 s each on 16 vCPUs (AMD EPYC, Intel Xeon).", "rev-vdW-DF2 single point on a slab, with a search for lower electronic states, 3 runs (84 to 103 atoms): 20 to 872 s each on 16 vCPUs (AMD EPYC, Intel Xeon).", "r²SCAN+rVV10 single point on a slab, with a search for lower electronic states, 2 runs (84 to 103 atoms): 112 to 182 s each on 16 vCPUs (AMD EPYC).", "optB88-vdW single point on a slab, with a search for lower electronic states, 2 runs (84 to 103 atoms): 65 to 71 s each on 16 vCPUs (AMD EPYC, Intel Xeon).", "RPBE single point on a slab, with a search for lower electronic states, 2 runs (84 to 103 atoms): 30 to 76 s each on 16 vCPUs (AMD EPYC, Intel Xeon).", "rev-vdW-DF2 force constants of an adsorbate by finite differences in the DFT code, 4 runs (103 atoms): 479 to 964 s each on 16 vCPUs (AMD EPYC, Intel Xeon)."]}